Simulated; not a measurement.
{"formula": "CsPuBr2Cl6", "space_group": "P-1", "property": "effective masses", "method": {"name": "r²SCAN+rVV10 without spin–orbit coupling or phonons, as the bare bands' conductivity masses, averaged over each edge's carriers at 300 K", "program": "The DFT code and BoltzTraP2 26.3.1"}, "notes": ["A carrier's mass is the harmonic mean over directions.", "The distance to the next band is the least at one k-point, among the states within 0.1 eV of the edge.", "A density-of-states mass is that of one band with both spins which would hold as many carriers.", "The moments are held in their order, which a real crystal may have lost at 300 K. Another order, even of nearly the same energy, can halve or double a heavy mass.", "Values are capped at 50 mₑ. A heavier mass is only rough, and the interpolation's noise can make it far too light.", "In reality an actinide's 5f bands are much changed by spin–orbit coupling and by correlation, which are left out, so the figures for any edge that is made of them are only a rough guide.", "Coordinates of k are in the reciprocal axes of the conventional cell.", "The remaining notes are on the crystal's structure and ground state.", "A partly filled 5f shell has several states in r²SCAN, and a calculation can end in one that is up to 0.1 eV per atom above the lowest, with another gap and another ranking of the magnetic orders.", "r²SCAN puts the filled 5f levels of plutonium too high and the empty ones too low, so the real gap may be much wider than r²SCAN's, as it was by 1.5 to 2 eV in our tests of three dioxides.", "r²SCAN+rVV10 can choose the wrong magnetic order, or give one to a crystal that really has none."], "caution": "Some of these results are doubtful; see the notes after them.", "values": {"electron_mass_mₑ": "over 50", "electron_masses_by_direction_mₑ": {"at 24° from [1−11]": "over 50", "at 3° from [11−1]": "over 50", "at 15° from [1−1−1]": "over 50"}, "electron_density_of_states_mass_mₑ": 21, "effective_density_of_conduction_states_at_300_K_per_cm3": 2.4e+21, "conduction_bottom_at": "zone-boundary point k = (0.5, 0, 0.5)", "distance_to_the_next_conduction_band_of_its_spin_eV": 0.18, "distance_to_the_conduction_bottom_of_the_other_spin_eV": 0.56, "hole_mass_mₑ": 5.4, "hole_masses_by_direction_mₑ": {"at 18° from [1−11]": 2.7, "at 29° from [1−1−1]": 7.3, "at 15° from [110]": 20}, "hole_density_of_states_mass_mₑ": 3.8, "effective_density_of_valence_states_at_300_K_per_cm3": 1.9e+20, "valence_top_at": "zone-boundary point k = (0.5, 0.5, 0.5)", "distance_to_the_next_valence_band_of_its_spin_eV": 0.11, "distance_to_the_valence_top_of_the_other_spin_eV": 0.06}, "structure": {"cell": {"a": 6.084, "b": 7.268, "c": 8.201, "alpha": 77.99, "beta": 77.19, "gamma": 62.3}, "sites": [["Cs", "1a", 0, 0, 0], ["Pu", "1f", 0.5, 0, 0.5], ["Br", "2i", 0.144, 0.4457, 0.0943], ["Cl", "2i", 0.0389, 0.2138, 0.5477], ["Cl", "2i", 0.4871, 0.8747, 0.2395], ["Cl", "2i", 0.4549, 0.6883, 0.6851]], "relaxed_in": "r²SCAN+rVV10", "starting_structure": "a calculated one from the Alexandria database"}, "ground_state": {"method": "r²SCAN+rVV10", "program": "dft", "energy_above_hull_meV_per_atom": 52, "magnetic_order": "ferromagnetic", "kind_of_order_is_decided_in_this_method": false}, "notes_on_the_results": {"notes": ["The conduction band comes within 0.02 eV of its bottom at the zone-boundary point k = (0.5, 0.5, 0.5) too.", "Electrons, whose edge lies at the zone-boundary point k = (0.5, 0, 0.5): 380 mₑ at 24° from [1−11], 890 at 3° from [11−1] and 8100 at 15° from [1−1−1], with a harmonic mean of 770. Their band comes within 0.02 eV of that edge at the zone-boundary point k = (0.5, 0.5, 0.5), where the gap counts as direct. Their density-of-states mass, that of one band with both spins which would hold as many carriers as all their valleys do, is 20.9 mₑ. At the edge's own wavevector, the next band of its spin lies 0.25 eV higher. Among the states within 0.1 eV of the edge, that vertical distance falls to about 0.18 eV. The other spin's edge lies about 0.56 eV higher.", "HSE06 puts the conduction bottom at zone-boundary point k = (0.5, 0, 0), so the electrons' masses may differ from these.", "The gap of these bands, 0.64 eV, is well under HSE06's, 1.56, so their edges may be other states than the real ones, or have other shapes.", "The remaining notes are on the crystal's structure and ground state.", "The crystal's relaxation moved far from the starting structure.", "The ground state's moments on plutonium are the spins alone, without the orbital moments that spin–orbit coupling brings. The real moments on plutonium, and their order, may be quite different, or they may vanish.", "The magnetic order is undecided, since the lowest states are too close to rank with confidence."], "on_the_method": {"known_error": "We have no test on magnets or on bands as narrow as its electrons' and holes', whose masses depend strongly on the functional, and whose real carriers often hop as small polarons."}}, "run_times": {"this_property": ["r²SCAN+rVV10 single point with band energies, 4 runs (10 atoms, 120 k-points, spin-polarised): from 75 s (bands at 320 k-points) to 2.2 min (bands at 307 k-points) on 16 vCPUs, summing to 7.0 min.", "BoltzTraP2, band interpolation and Boltzmann transport (10 atoms, 9 bands, 367 irreducible k-points): 5 s on 4 vCPUs (Intel Xeon).", "Together these used 1.9 vCPU-hours."]}}